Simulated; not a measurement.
{"formula": "MgPtSn2", "space_group": "Cmcm", "property": "Bader charges", "method": {"name": "r²SCAN, with Bader's analysis of the density", "program": "our DFT code", "known_error": "In our tests on over 100 crystals, our DFT code's and VASP's mean charges of an element differed by 0.01 e in the median, and by about 0.3 e at most, in perchlorates, where our DFT code's match a calculation with all the electrons."}, "notes": ["A Bader charge is not an oxidation state: in a salt it's usually smaller, and in an alloy it also counts how the atoms share the space.", "Our own script averages the atoms' charges, and gives any maximum of the density on a bond between two like atoms of a non-metal or metalloid to those atoms.", "Electrons between the atoms, as in an electride, count as an atom's unless the density has a maximum there.", "The values leave out spin–orbit coupling.", "The remaining notes are on the crystal's structure and ground state.", "r²SCAN puts grey tin, the reference for Sn, about 0.1 eV per atom too far below white tin, the metal (against the real difference in Mehl et al., arXiv:2010.07168). So a metal's formation energy can be about 0.1 eV too high for each Sn atom, as our fit to measured intermetallics also finds, with a wide scatter. That changes its energy above the hull only where elemental Sn is a competing phase."], "caution": "The crystal's structure or ground state is in some doubt; see the notes after the results.", "structure": {"cell": {"a": 4.171, "b": 9.95, "c": 8.256}, "sites": [["Mg", "4c", 0, 0.0701, 0.25], ["Pt", "4c", 0, 0.7821, 0.25], ["Sn", "8f", 0, 0.3593, 0.0473]], "relaxed_in": "r²SCAN", "starting_structure": "a guess, made by putting other elements into a known structure and scaling its cell"}, "values": {"mean_charges_e": {"Mg": 1.56, "Pt": -1.85, "Sn": 0.14}, "mean_basin_volumes_Å3": {"Mg": 7.6, "Pt": 29.3, "Sn": 24.4}}, "ground_state": {"method": "r²SCAN", "program": "our DFT code", "energy_above_hull_meV_per_atom": 138, "magnetic_order": "none"}, "notes_on_the_results": {"notes": ["The remaining notes are on the crystal's structure and ground state.", "The crystal's relaxation moved far from the starting structure."]}, "run_times": {"this_property": ["Our DFT code, r²SCAN single point with Bader charges (8 atoms, 576 k-points): 36 s on 4 vCPUs (AMD EPYC)."]}}